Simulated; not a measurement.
{"material": "amorphous Ge₂₂Sb₂₂Se₅₆", "nominal_atomic_percent": {"Ge": 22.0, "Sb": 22.0, "Se": 56.0}, "how_its_cells_were_made": "A learned potential (a NEP) cooled 6 melts of about 100 atoms (starting temperature 1200 K) at 0.7 K/ps, under 0.3 GPa, and another, PET-MAD, annealed them. VASP, in r²SCAN+rVV10 without spin, then relaxed each glass's atoms and volume at 0 K. The melts were cooled under a load, which was chosen to bring six trial glasses near their measured densities. So fast a quench leaves more disorder than a real glass has, and the composition may really crystallise or unmix.", "cell": "Number 3 of 6. One cell's values scatter about the glass's.", "atoms_in_the_cell": {"Ge": 22, "Sb": 22, "Se": 56}, "structure": {"method": "A learned potential's quench, last relaxed in r²SCAN+rVV10 by our DFT code.", "cubic_cell_side_angstrom": 14.374, "positions_angstrom": {"Ge": [[5.86, 0.56, 4.53], [3.94, 11.65, 2.26], [12.01, 1.03, 1.54], [9.15, 12.79, 11.98], [13.02, 7.18, 1.06], [2.31, 7.6, 9.36], [11.14, 0.72, 8.63], [9.88, 6.85, 2.72], [2.78, 4.94, 4.5], [9.37, 9.47, 11.18], [13.59, 3.6, 8.8], [0.26, 11.24, 9.57], [7.39, 11.76, 8.86], [7.85, 10.63, 0.21], [1.03, 13.11, 0.86], [13.63, 4.24, 2.81], [10.8, 9.31, 2.58], [2.15, 9.39, 7.24], [11.48, 4.65, 8.08], [8.98, 11.55, 5.84], [12.4, 9.41, 7.81], [5.43, 10.59, 13.8]], "Sb": [[1.91, 2.08, 1.48], [3.28, 8.29, 12.95], [4.41, 4.98, 11.3], [2.21, 3.26, 10.01], [10.12, 4.65, 4.45], [0.12, 0.09, 11.75], [9.79, 1.7, 4.67], [5.46, 11.36, 5.53], [12.06, 12.77, 4.31], [6.6, 8.37, 3.18], [1.73, 7.67, 2.89], [5.27, 0.82, 8.53], [5.94, 1.55, 12.25], [10.62, 7.11, 8.37], [6.18, 8.04, 10.24], [9.18, 5.93, 12.13], [6.38, 4.24, 4.43], [0.04, 12.35, 6.1], [9.86, 2.21, 13.2], [7.14, 0.82, 1.43], [1.86, 0.42, 9.41], [11.59, 10.55, 0.09]], "Se": [[7.74, 5.88, 9.99], [13.07, 13.31, 0.58], [13.51, 1.33, 8.09], [10.96, 10.23, 4.92], [4.21, 13.67, 5.67], [5.69, 7.16, 12.75], [11.08, 7.52, 10.95], [0.67, 5.84, 1.2], [5.0, 1.8, 2.7], [4.62, 6.62, 8.75], [7.64, 6.57, 1.68], [6.36, 2.71, 9.95], [8.17, 10.4, 2.59], [9.18, 10.44, 8.09], [13.79, 2.67, 0.75], [4.16, 14.01, 10.58], [10.54, 13.49, 6.3], [14.26, 3.63, 11.12], [12.49, 1.3, 3.97], [10.83, 4.0, 11.58], [1.29, 3.11, 3.99], [0.39, 11.88, 11.83], [3.39, 9.86, 5.15], [7.06, 2.12, 5.89], [4.06, 3.08, 13.19], [5.39, 10.76, 8.07], [5.05, 12.81, 0.32], [13.33, 8.74, 13.72], [4.32, 4.14, 6.08], [2.25, 11.62, 8.34], [8.14, 5.59, 5.88], [3.36, 9.51, 10.71], [9.47, 9.01, 13.75], [9.14, 0.65, 11.19], [2.14, 6.13, 12.0], [4.74, 9.2, 1.52], [7.59, 13.95, 8.03], [1.22, 6.58, 5.18], [9.98, 2.8, 7.97], [14.36, 9.71, 5.97], [7.46, 13.55, 3.49], [12.13, 5.41, 5.87], [2.07, 0.15, 13.54], [7.05, 11.87, 11.26], [1.27, 4.42, 7.87], [7.55, 3.34, 13.51], [8.85, 2.64, 2.34], [11.14, 5.76, 0.85], [1.68, 14.25, 2.82], [1.8, 10.93, 1.1], [9.06, 12.77, 0.03], [10.91, 11.46, 11.19], [13.91, 9.0, 9.73], [3.89, 5.97, 2.71], [13.1, 8.19, 3.16], [12.96, 12.36, 8.28]]}}, "density": {"method": "The volume that VASP's r²SCAN+rVV10 gave after the learned potential's quench.", "known_error": "It was about 4% under the measured density in 32 chalcogenide glasses and films.", "g_per_cm3": 4.86}, "thermal_conductivity": {"method": "Calculated by the harmonic theory of Allen and Feldman, in r²SCAN+rVV10 without spin, by our plane-wave PAW DFT code. That relaxed the cell's atoms again at its volume, to 0.003 eV/Å, and found its force constants by perturbation theory, at 300 eV and Γ. They were interpolated to 4×4×4 wavevectors, with the long-ranged forces of the Born charges. A mode's diffusivity sums its couplings to the others by the heat flux, and we gave that sum's delta function a Gaussian's standard deviation of 0.37 meV, which is four spacings of the lower half of the modes. The modes have Bose–Einstein statistics, and the structure is frozen at every temperature. Anharmonicity, the long free paths of sound waves, any electrons' heat and a film's interfaces are left out.", "known_error": "It usually reads low, and it failed its check on changes. For about 35 chalcogenide glasses and films at room temperature, it gave a median of about 0.75 of the measured value, and 0.6 to 1.15 for eight in ten. Most bulk selenides read about 0.7, as did Ge₂Sb₂Te₅, the best-measured film, while one laboratory's films and two Te-rich glasses mostly read high. It followed the changes among bulk Ge–Ga–Se glasses, but among like tellurides it did worse than assuming none. Other temperatures are unchecked, and many such glasses soften or crystallise below 600 K.", "cautions": ["Some of these results are doubtful; see the notes after them."], "at_300_k_w_per_m_k": 0.162, "along_x_y_and_z_at_300_k_w_per_m_k": [0.176, 0.189, 0.121], "by_temperature_w_per_m_k": {"100 K": 0.146, "150 K": 0.155, "200 K": 0.159, "250 K": 0.161, "300 K": 0.162, "400 K": 0.164, "500 K": 0.164, "600 K": 0.164}, "notes_on_the_results": {"cautions": ["In this cell, some interpolated modes away from Γ are imaginary, and are left out."]}}, "dielectric_response": {"method": "Perturbation theory in r²SCAN+rVV10 by our DFT code, on one shifted k-point, with the ions' part from the harmonic modes at Γ. One soft mode can dominate that part in a cell.", "known_error": "These weren't checked against measurements, and defect levels in a quenched cell's gap can inflate them. In 99 chalcogenide cells the electronic constant was a median 6% above that of a method in VASP, and the static one 9%. In this cell, the program warned that the k-points may be too few for this response.", "electronic_dielectric_constant": 11.1, "static_dielectric_constant": 24.6, "mean_born_charges_e": {"Ge": 2.28, "Sb": 2.53, "Se": -1.89}}, "run_times": ["r²SCAN+rVV10 relaxation, perturbation theory with a field and Allen–Feldman sums in our DFT code (100 atoms): 1,000 s on 16 vCPUs (AMD EPYC)."]}